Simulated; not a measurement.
{"formula": "TlHgIBr2", "space_group": "P2_1/m", "property": "effective masses", "method": {"name": "r²SCAN+rVV10 without spin–orbit coupling or phonons, as the bare bands' conductivity masses, averaged over each edge's carriers at 300 K", "program": "The DFT code and BoltzTraP2 26.3.1", "known_error": "In our tests against HSE06 with spin–orbit coupling, r²SCAN's mean masses were 8% off for the electrons of 12 semiconductors and 13% off for the holes of nine, which were mostly too light."}, "notes": ["A carrier's mass is the harmonic mean over directions.", "The distance to the next band is the least at one k-point, among the states within 0.1 eV of the edge.", "Spin–orbit coupling on its heavy atoms can change the masses markedly.", "Coordinates of k are in the reciprocal axes of the conventional cell.", "The remaining notes are on the crystal's structure and ground state.", "Without spin–orbit coupling, the gap in r²SCAN+rVV10 of a halide of Tl or Pb is typically about 10% too narrow.", "With spin–orbit coupling a gap in r²SCAN+rVV10 is usually too narrow, so it needn't be nearer the real one than the gap without."], "caution": "The crystal's structure or ground state is in some doubt; see the notes after the results.", "structure": {"cell": {"a": 8.242, "b": 6.081, "c": 7.156, "beta": 80.49}, "sites": [["Tl", "2e", 0.3779, 0.25, 0.2021], ["Hg", "2e", 0.0457, 0.25, 0.7027], ["I", "2e", 0.3722, 0.25, 0.7002], ["Br", "2e", 0.7577, 0.25, 0.9048], ["Br", "2e", 0.9836, 0.25, 0.333]], "relaxed_in": "r²SCAN+rVV10", "starting_structure": "a calculated one from the Alexandria database"}, "values": {"electron_mass_mₑ": 1.3, "electron_masses_by_direction_mₑ": {"at 11° from a": 0.75, "along b": 1.6, "at 11° from the normal to the ab plane": 3.0}, "electron_density_of_states_mass_mₑ": 1.7, "effective_density_of_conduction_states_at_300_K_per_cm3": 5.4e+19, "conduction_bottom_at": "Γ", "distance_to_the_next_conduction_band_eV": 0.09, "hole_mass_mₑ": 1.4, "hole_masses_by_direction_mₑ": {"along c": 0.55, "normal to the bc plane": 4.3, "along b": 6.2}, "hole_density_of_states_mass_mₑ": 2.8, "effective_density_of_valence_states_at_300_K_per_cm3": 1.2e+20, "valence_top_at": "zone-boundary point k = (0, 0, 0.5)", "distance_to_the_next_valence_band_eV": 0.0}, "ground_state": {"method": "r²SCAN+rVV10", "program": "dft", "energy_above_hull_meV_per_atom": 35, "magnetic_order": "none"}, "notes_on_the_results": {"notes": ["The remaining notes are on the crystal's structure and ground state.", "The crystal's relaxation moved far from the starting structure.", "The crystal's strongest bonds, judged by their lengths, formed layers before its relaxation, and now form a three-dimensional network."]}, "run_times": {"this_property": ["r²SCAN+rVV10 single point with band energies, 5 runs (10 atoms, 36 k-points): from 9 s (bands at 48 k-points) to 29 s (bands at 320 k-points) on 16 vCPUs (Intel Xeon), summing to 1.9 min.", "r²SCAN+rVV10 single point with band energies (10 atoms, 36 k-points, bands at 29 k-points): 19 s on 4 vCPUs (Intel Xeon).", "BoltzTraP2, band interpolation and Boltzmann transport (10 atoms, 6 bands, 587 irreducible k-points): 20 s on 4 vCPUs (AMD EPYC).", "Together these used 34 vCPU-minutes."]}}